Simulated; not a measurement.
{"formula": "K3Lu(PO4)2", "space_group": "P2_1/m", "property": "Bader charges", "method": {"name": "r²SCAN, with Bader's analysis of the density", "program": "our DFT code", "known_error": "In our tests on over 100 crystals, our DFT code's and VASP's mean charges of an element differed by 0.01 e in the median, and by about 0.3 e at most, in perchlorates, where our DFT code's match a calculation with all the electrons."}, "notes": ["A Bader charge is not an oxidation state: in a salt it's usually smaller, and in an alloy it also counts how the atoms share the space.", "Our own script averages the atoms' charges, and gives any maximum of the density on a bond between two like atoms of a non-metal or metalloid to those atoms.", "The remaining notes are on the crystal's structure and ground state.", "The gap in r²SCAN is typically 20 to 30% too narrow, by our tests."], "values": {"mean_charges_e": {"K": 0.86, "Lu": 2.32, "P": 3.86, "O": -1.58}, "mean_basin_volumes_Å3": {"K": 17.8, "Lu": 11.9, "P": 2.7, "O": 15.0}}, "structure": {"cell": {"a": 7.359, "b": 5.597, "c": 9.274, "beta": 90.89}, "sites": [["K", "2e", 0.0029, 0.25, 0.1915], ["K", "2e", 0.2962, 0.25, 0.9202], ["K", "2e", 0.8644, 0.25, 0.5862], ["Lu", "2e", 0.5078, 0.25, 0.2871], ["P", "2e", 0.3173, 0.25, 0.5726], ["P", "2e", 0.726, 0.25, 0.9077], ["O", "2e", 0.2122, 0.25, 0.4269], ["O", "2e", 0.519, 0.25, 0.5335], ["O", "2e", 0.6672, 0.25, 0.067], ["O", "2e", 0.9326, 0.25, 0.8962], ["O", "4f", 0.2693, 0.0254, 0.662], ["O", "4f", 0.3519, 0.525, 0.1686]], "relaxed_in": "r²SCAN", "starting_structure": "a calculated one from the Materials Project"}, "ground_state": {"method": "r²SCAN", "program": "our DFT code", "energy_above_hull_meV_per_atom": 0, "magnetic_order": "none"}, "run_times": {"this_property": ["Our DFT code, r²SCAN single point with Bader charges (28 atoms, 100 k-points): 20 s on 16 vCPUs (AMD EPYC)."]}}